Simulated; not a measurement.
{"formula": "Ba2PbB6O12", "space_group": "R-3c", "property": "dielectric response", "method": {"name": "r²SCAN perturbation theory, at 0 K", "program": "dft", "known_error": "In our tests of r²SCAN on salts of Pb or Bi, without spin–orbit coupling, the static permittivity was typically 17% from the measured one and up to 68% (12 crystals), and no electronic permittivity under 10 was compared with a measurement."}, "notes": ["The indices and the reflectance, at normal incidence, hold well below the gap and above the vibrations, and the polarisability is by Clausius and Mossotti's relation. A single permittivity is a mean over directions, and the single index and the reflectance follow from the mean electronic permittivity. The principal indices are listed lowest first, and the birefringence is their spread.", "Tensors have x along a and y in the plane of a and b, and a Born tensor is that of the atom at its site's listed position, with a row for each direction of the field. An element's sites are numbered in the structure's order.", "The listed frequencies are harmonic, at Γ and transverse, with each degenerate set given once. Stability away from Γ wasn't calculated.", "The remaining notes are on the crystal's structure and ground state.", "The gap in r²SCAN is typically 20 to 30% too narrow, by our tests.", "With spin–orbit coupling a gap in r²SCAN is usually too narrow, so it needn't be nearer the real one than the gap without."], "values": {"static_permittivity": 10.4, "electronic_permittivity": 2.94, "ionic_permittivity": 7.5, "refractive_index": 1.71, "principal_refractive_indices": [1.642, 1.749, 1.749], "birefringence": 0.107, "reflectance_below_the_gap": 0.069, "electronic_polarisability_Å3_per_formula_unit": 26.4, "static_permittivity_tensor": [[8.17, 0, 0], [0, 8.17, 0], [0, 0, 15.0]], "electronic_permittivity_tensor": [[3.06, 0, 0], [0, 3.06, 0], [0, 0, 2.7]], "born_charges_e": [{"site": "Ba", "mean": 2.69, "tensor": [[2.81, -0.06, 0], [0.06, 2.81, 0], [0, 0, 2.45]]}, {"site": "Pb", "mean": 3.11, "tensor": [[2.67, 0, 0], [0, 2.67, 0], [0, 0, 4.01]]}, {"site": "B", "mean": 2.13, "tensor": [[2.39, -0.12, 0.02], [-0.5, 3.28, 0.18], [0.09, -0.16, 0.71]]}, {"site": "O1", "mean": -1.92, "tensor": [[-2.41, 0.41, 0.08], [0.53, -1.79, -0.35], [0.2, -0.39, -1.54]]}, {"site": "O2", "mean": -1.63, "tensor": [[-2.65, -0.56, 0.08], [-0.37, -1.57, 0.07], [-0.03, 0.02, -0.65]]}], "infrared_active_frequencies_cm-1": [37, 79, 79, 115, 121, 127, 140, 145, 166, 169, 188, 210, 390, 399, 480, 484, 608, 629, 700, 707, 708, 776, 964, 965, 1122, 1251, 1263, 1388, 1395, 1492], "permittivity_that_each_adds": [0.01, 0.0, 3.14, 0.44, 0.05, 0.0, 0.72, 0.42, 1.08, 0.53, 0.0, 0.29, 0.12, 0.07, 0.0, 0.0, 0.0, 0.0, 0.0, 0.0, 0.09, 0.0, 0.01, 0.0, 0.0, 0.27, 0.02, 0.09, 0.14, 0.0], "other_optical_frequencies_cm-1": [42, 61, 73, 85, 90, 97, 105, 106, 114, 115, 126, 133, 136, 144, 153, 169, 195, 214, 215, 265, 308, 309, 393, 402, 477, 481, 601, 606, 611, 626, 633, 637, 680, 689, 739, 752, 756, 777, 778, 779, 969, 970, 1122, 1122, 1122, 1230, 1242, 1398, 1405, 1511, 1512, 1526], "highest_polar_longitudinal_frequency_cm-1": 1504}, "structure": {"cell": {"a": 7.225, "c": 37.337}, "sites": [["Ba", "12c", 0, 0, 0.1484], ["Pb", "6a", 0, 0, 0.25], ["B", "36f", 0.0389, 0.2134, 0.4599], ["O", "36f", 0.0067, 0.2638, 0.7961], ["O", "36f", 0.0372, 0.2069, 0.5413]], "relaxed_in": "r²SCAN", "starting_structure": "a calculated one from the Materials Project"}, "ground_state": {"method": "r²SCAN", "program": "dft", "energy_above_hull_meV_per_atom": 9, "magnetic_order": "none"}, "notes_on_the_results": {"notes": ["Of the 7.50 that the ions add to the mean permittivity, 3.14 comes from the vibration at 79 cm⁻¹ (kinetic energy 46% O, 31% Pb and 16% B), 1.08 from that at 166 cm⁻¹ (77% O and 13% B) and 0.72 from that at 140 cm⁻¹ (75% O, 13% Ba and 11% B). The polar vibrations' mean frequency, weighted by what each adds and taken over inverse squares, is 106 cm⁻¹.", "The lowest optical vibration's kinetic energy is 60% Ba and 30% O, and the highest one's 75% B and 25% O.", "The structure's symmetry forbids piezoelectricity."]}, "run_times": {"this_property": ["r²SCAN DFPT Γ-point phonons, permittivity and Born charges with their ground state (42 atoms, 25 k-points, further k-points of its own for the field's response): 80 s on 16 vCPUs (AMD EPYC)."]}}